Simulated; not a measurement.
{"series": "Asymmetric high-angle grain boundaries in PtAl2 (fluorite)", "what_changes": "the misorientation and the plane, drawn at random from those that fit a small cell, and not from a real film's", "about": "These values are gathered from the members' own records, and the series may have further members that aren't given here. A pair of members is compared in the methods that have both. The methods disagree on it if two put it in opposite orders, each by more than any stated margin, and it's otherwise too close to tell if one is within that margin. Signs are counted likewise. A percentage is null where the mean size is within the margin. Agreement between methods doesn't show that they're right.", "quantities": [{"quantity": "the specific resistance at 300 K, in fΩ m²", "methods_and_checks": ["Plane-wave DFT, of one flat boundary in a small repeat, which r²SCAN relaxed from learned potentials' proposals. A resistance is from the Landauer transmission, and leaves out the perfect crystals' ballistic one. We found no usable measurement of the resistance of a boundary or fault in such a compound. On elemental metals' clean boundaries this method missed its lab check, as in earlier studies, since real polycrystals resisted up to several times as much. These energies haven't been compared with measurements."], "members": [{"member": "asymmetric 27.8° boundary (2 -8 7)/(-10 4 1) (Σ13)", "note": "Atoms in the middle between the two boundaries lie up to 0.2 Å from the crystal's sites, so the junction is strained where it meets the perfect crystals, and a longer cell may give other values. In PBEsol and PBEsol+SOC: a crystal's potential in the slab strays from its bulk's by over 0.15 eV somewhere, so the slab may be too short.", "r²SCAN": 0.973, "PBEsol": 0.934, "LAK": 0.988, "PBEsol+SOC": 1.02}, {"member": "asymmetric 43.2° boundary (5 -8 4)/(-10 -2 1) (Σ35)", "note": "Atoms in the middle between the two boundaries lie up to 0.2 Å from the crystal's sites, so the junction is strained where it meets the perfect crystals, and a longer cell may give other values.", "r²SCAN": 0.873, "PBEsol": 0.843, "LAK": 0.887, "PBEsol+SOC": 0.951}, {"member": "asymmetric 44.4° boundary (1 -11 5)/(-1 -1 1) (Σ21)", "note": "In LAK: a crystal's potential in the slab strays from its bulk's by over 0.15 eV somewhere, so the slab may be too short.", "r²SCAN": 0.999, "PBEsol": 0.968, "LAK": 1.01, "PBEsol+SOC": 1.07}, {"member": "asymmetric 48.2° boundary (5 -7 1)/(-1 -1 1) (Σ15)", "note": "In r²SCAN another form, within 0.01 J/m² of this one, resists 35% more.", "r²SCAN": 1.02, "PBEsol": 0.987, "LAK": 1.03, "PBEsol+SOC": 1.1}, {"member": "asymmetric 48.9° boundary (1 -4 0)/(-10 -2 7) (Σ51)", "r²SCAN": 1.01, "PBEsol": 0.973, "LAK": 1.02, "PBEsol+SOC": 1.1}, {"member": "asymmetric 61.9° boundary (1 -5 5)/(-7 -1 1) (Σ17)", "note": "Atoms in the middle between the two boundaries lie up to 0.2 Å from the crystal's sites, so the junction is strained where it meets the perfect crystals, and a longer cell may give other values. In r²SCAN another form, within 0.04 J/m² of this one, resists 14% less. In PBEsol and PBEsol+SOC: a crystal's potential in the slab strays from its bulk's by over 0.15 eV somewhere, so the slab may be too short.", "r²SCAN": 1.31, "PBEsol": 1.25, "LAK": 1.32, "PBEsol+SOC": 1.46}], "agreement": {"margin": 0.04, "all methods": {"on_each_member's_sign": {"agree": 6, "disagree": 0}, "on_each_pair's_order": {"agree": 10, "disagree": 0, "too_close_to_tell": 5}}, "PBEsol against r²SCAN": {"on_each_member's_sign": {"agree": 6, "disagree": 0}, "on_each_pair's_order": {"agree": 10, "disagree": 0, "too_close_to_tell": 5}, "mean_difference": -0.0383, "mean_absolute_difference_as_percent_of_the_mean_size": 3.7, "mean_absolute_difference_in_changes_between_members_as_percent_of_their_mean_size": 7.6}, "LAK against r²SCAN": {"on_each_member's_sign": {"agree": 6, "disagree": 0}, "on_each_pair's_order": {"agree": 10, "disagree": 0, "too_close_to_tell": 5}, "mean_difference": 0.0117, "mean_absolute_difference_as_percent_of_the_mean_size": 1.1, "mean_absolute_difference_in_changes_between_members_as_percent_of_their_mean_size": 1.6}, "PBEsol+SOC against r²SCAN": {"on_each_member's_sign": {"agree": 6, "disagree": 0}, "on_each_pair's_order": {"agree": 10, "disagree": 0, "too_close_to_tell": 5}, "mean_difference": 0.086, "mean_absolute_difference_as_percent_of_the_mean_size": 8.3, "mean_absolute_difference_in_changes_between_members_as_percent_of_their_mean_size": 24.6}}}, {"quantity": "the energy, in J/m²", "methods_and_checks": ["Plane-wave DFT, of one flat boundary in a small repeat, which r²SCAN relaxed from learned potentials' proposals. A resistance is from the Landauer transmission, and leaves out the perfect crystals' ballistic one. We found no usable measurement of the resistance of a boundary or fault in such a compound. On elemental metals' clean boundaries this method missed its lab check, as in earlier studies, since real polycrystals resisted up to several times as much. These energies haven't been compared with measurements."], "members": [{"member": "asymmetric 27.8° boundary (2 -8 7)/(-10 4 1) (Σ13)", "note": "Atoms in the middle between the two boundaries lie up to 0.2 Å from the crystal's sites, so the junction is strained where it meets the perfect crystals, and a longer cell may give other values. In PBEsol and PBEsol+SOC: a crystal's potential in the slab strays from its bulk's by over 0.15 eV somewhere, so the slab may be too short.", "r²SCAN": 0.93, "PBEsol": 0.82, "RPBE": 0.81}, {"member": "asymmetric 43.2° boundary (5 -8 4)/(-10 -2 1) (Σ35)", "note": "Atoms in the middle between the two boundaries lie up to 0.2 Å from the crystal's sites, so the junction is strained where it meets the perfect crystals, and a longer cell may give other values.", "r²SCAN": 0.89, "PBEsol": 0.79, "RPBE": 0.79}, {"member": "asymmetric 44.4° boundary (1 -11 5)/(-1 -1 1) (Σ21)", "note": "In LAK: a crystal's potential in the slab strays from its bulk's by over 0.15 eV somewhere, so the slab may be too short.", "r²SCAN": 0.91, "PBEsol": 0.75, "RPBE": 0.78}, {"member": "asymmetric 48.2° boundary (5 -7 1)/(-1 -1 1) (Σ15)", "note": "In r²SCAN another form, within 0.01 J/m² of this one, resists 35% more.", "r²SCAN": 0.84, "PBEsol": 0.74, "RPBE": 0.73}, {"member": "asymmetric 48.9° boundary (1 -4 0)/(-10 -2 7) (Σ51)", "r²SCAN": 0.98, "PBEsol": 0.87, "RPBE": 0.86}, {"member": "asymmetric 61.9° boundary (1 -5 5)/(-7 -1 1) (Σ17)", "note": "Atoms in the middle between the two boundaries lie up to 0.2 Å from the crystal's sites, so the junction is strained where it meets the perfect crystals, and a longer cell may give other values. In r²SCAN another form, within 0.04 J/m² of this one, resists 14% less. In PBEsol and PBEsol+SOC: a crystal's potential in the slab strays from its bulk's by over 0.15 eV somewhere, so the slab may be too short.", "r²SCAN": 0.79, "PBEsol": 0.63, "RPBE": 0.69}], "agreement": {"margin": 0.03, "all methods": {"on_each_member's_sign": {"agree": 6, "disagree": 0}, "on_each_pair's_order": {"agree": 11, "disagree": 0, "too_close_to_tell": 4}}, "PBEsol against r²SCAN": {"on_each_member's_sign": {"agree": 6, "disagree": 0}, "on_each_pair's_order": {"agree": 11, "disagree": 0, "too_close_to_tell": 4}, "mean_difference": -0.123, "mean_absolute_difference_as_percent_of_the_mean_size": 13.9, "mean_absolute_difference_in_changes_between_members_as_percent_of_their_mean_size": 38.7}, "RPBE against r²SCAN": {"on_each_member's_sign": {"agree": 6, "disagree": 0}, "on_each_pair's_order": {"agree": 12, "disagree": 0, "too_close_to_tell": 3}, "mean_difference": -0.113, "mean_absolute_difference_as_percent_of_the_mean_size": 12.7, "mean_absolute_difference_in_changes_between_members_as_percent_of_their_mean_size": 17.7}}}]}